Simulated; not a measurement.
{"formula": "PdBiSb", "space_group": "P2_1/m", "property": "relaxed structure and formation energy", "method": {"name": "r²SCAN+rVV10", "program": "our DFT code"}, "notes": ["A learned potential took the relaxation's first steps, and DFT finished it. No distortion of lower symmetry was looked for, except any that an order of spins or orbitals brings, so the crystal may be unstable against one.", "The values with spin–orbit coupling rest on a further run, with no atom moved. All the others leave it out. In our tests on six compounds, our DFT code and VASP differed by 0.01 eV per atom on average in the coupling's effect on the formation energy.", "The hull is built from a list of measured and predicted phases of these elements, in the same method. Most of those were relaxed by a learned potential and then loosely by DFT, which in a few left the potential's cell as it was.", "In our tests the cohesive energies of 22 transition metals missed by 0.4 eV per atom on average, and a compound carries its elements' errors in proportion.", "Without spin–orbit coupling, which lowers free atoms of Tl, Pb, Bi and Po, the cohesive energy is too high.", "The states at the Fermi level are averaged over about 0.1 eV."], "values": {"formation_energy_eV_per_atom": -0.242, "energy_above_hull_meV_per_atom": 47, "cohesive_energy_eV_per_atom": 3.5, "band_gap_eV": 0.0, "states_at_fermi_level_per_eV_per_atom": 0.44, "unenhanced_sommerfeld_coefficient_mJ_per_K2_per_mol_of_atoms": 1.03, "density_g_per_cm3": 9.7, "volume_Å3_per_atom": 24.96, "magnetic_order": "none", "formation_energy_with_spin_orbit_eV_per_atom": -0.225, "band_gap_with_spin_orbit_eV": 0.0, "states_at_fermi_level_with_spin_orbit_per_eV_per_atom": 0.44, "dimensions_of_bonding": 3, "is_polar": false, "nearest_neighbours_Å": {"Pd–Sb": 2.72, "Pd–Bi": 2.84}, "neighbours": {"Pd": "4 Sb (2 at 2.72, 1 at 2.76 and 1 at 2.77 Å) and 3 Bi (1 at 2.84 and 2 at 2.86 Å)", "Bi": "3 Pd (1 at 2.84 and 2 at 2.86 Å) and 2 Bi at 3.31 Å", "Sb": "4 Pd (2 at 2.72, 1 at 2.76 and 1 at 2.77 Å)"}, "shortest_distances_of_other_pairs_Å": {"Sb–Sb": 3.34, "Bi–Sb": 3.43}, "lowest_mixture_of_other_formulas": [{"formula": "PdSb", "space_group": "P6_3/mmc", "share_of_atoms": 0.667, "formation_energy_eV_per_atom": -0.434, "structure_is_from": "the Materials Project"}, {"formula": "Bi", "share_of_atoms": 0.333}], "energy_above_that_mixture_meV_per_atom": 47}, "structure": {"cell": {"a": 5.097, "b": 4.327, "c": 7.086, "beta": 106.63}, "sites": [["Pd", "2e", 0.1759, 0.25, 0.299], ["Bi", "2e", 0.7442, 0.25, 0.9423], ["Sb", "2e", 0.7395, 0.25, 0.4573]], "relaxed_in": "r²SCAN+rVV10", "before_relaxation": {"source": "a calculated one from the Alexandria database", "space_group": "P2_1/m", "cell": {"a": 5.13, "b": 4.443, "c": 7.068, "beta": 105.25}, "sites": [["Pd", "2e", 0.1811, 0.25, 0.298], ["Bi", "2e", 0.7443, 0.25, 0.947], ["Sb", "2e", 0.7406, 0.25, 0.4633]]}}, "notes_on_the_results": {"notes": ["The formation energy is relative to fcc Pd (ferromagnetic in r²SCAN+rVV10, unlike the real metal; the moments lower that metal by about 10 meV per Pd atom), rhombohedral Bi and rhombohedral Sb.", "Another structure of this formula, one built by analogy with a form of PtBiSb, in space group P2_13, lies 30 meV per atom below the crystal. That structure has a formation energy of −0.272 eV per atom and 24.1 Å³ per atom, and is listed with 12 atoms in its primitive cell. On its own mesh of k-points, that structure's gap is zero in r²SCAN+rVV10.", "No lower state came from starting with parallel spins."], "on_the_method": {"known_error": "On compounds with a large volume per atom in our tests, it missed measured formation enthalpies by 0.06 eV per atom and volumes by 1.7% on average. Its competing phases and elements may have used any of our builds. Put on one zero, their energies agreed within 0.13 meV per atom in nine of ten, but about one magnetic run in fifty ended in another state."}}, "run_times": {"relaxation_and_ground_state": ["The learned potential PET-MAD, first guess at the structure, which DFT may not use (6 atoms): 12 s on 4 vCPUs (AMD EPYC).", "Our DFT code, r²SCAN+rVV10 single point, 4 runs (6 atoms): from 11 s to 22 s (both of those: 192 k-points, spin-polarised, light settings) on 4 vCPUs (Intel Xeon), summing to 63 s.", "Our DFT code, r²SCAN+rVV10 single point (6 atoms, 560 k-points): 11 s on 16 vCPUs (Intel Xeon).", "Our DFT code, r²SCAN+rVV10 relaxation, 2 runs (6 atoms, 5 steps): 20 s (252 k-points) and 21 s (560 k-points) on 16 vCPUs (Intel Xeon).", "Our DFT code, r²SCAN+rVV10 single point with band energies (6 atoms, 288 k-points, bands at 420 k-points): 8 s on 16 vCPUs (AMD EPYC).", "Our DFT code, r²SCAN+rVV10 single point with density of states (6 atoms, 120 k-points, 960-point k-mesh for the density of states): 18 s on 16 vCPUs (Intel Xeon).", "Our DFT code, r²SCAN+rVV10+SOC single point with density of states (6 atoms, 120 k-points, 960-point k-mesh for the density of states): 29 s on 16 vCPUs (Intel Xeon).", "Together these used 34 vCPU-minutes."]}}